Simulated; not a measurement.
{"formula": "Sc5Ga3", "space_group": "P6_3/mcm", "property": "relaxed structure and ground state", "method": {"name": "BEEF-vdW", "program": "VASP 6.6.1", "in_general": "The crystal is relaxed with density functional theory in VASP, a plane-wave PAW code, using BEEF-vdW, a nonlocal van der Waals functional that was trained on molecules, solids and surfaces, with spin. DFT starts from a learned potential's guess (PET-MAD or PET-OMat) where that lies near the starting structure, and from the starting structure too where the guess goes far. A few collinear magnetic orders are tried wherever a moment survives, and the relaxation keeps the starting symmetry unless such an order lowers it. All this is at 0 K, for perfectly ordered crystals, without zero-point energy, spin–orbit coupling or a Hubbard U. VASP gives the energies, forces and stresses, and our own optimiser moves the atoms and the cell, with the stress corrected for the finite cutoff."}, "structure": {"cell": {"a": 8.124, "c": 5.936}, "sites": [["Sc", "4d", "1/3", "2/3", 0], ["Sc", "6g", 0.2396, 0, 0.25], ["Ga", "6g", 0.5999, 0, 0.25]], "relaxed_in": "BEEF-vdW", "starting_structure": "a calculated one from the Materials Project", "before_relaxation": {"space_group": "P6_3/mcm", "cell": {"a": 8.092, "c": 5.948}, "sites": [["Sc", "4d", "1/3", "2/3", 0], ["Sc", "6g", 0.2447, 0, 0.25], ["Ga", "6g", 0.603, 0, 0.25]]}}, "values": {"volume_Å3_per_atom": 21.21, "density_g_per_cm3": 4.25, "formation_energy_eV_per_atom": -0.502, "band_gap_eV": 0.0, "magnetic_order": "none"}, "notes_on_the_results": {"notes": ["Relaxed Sc₅Ga₃: space group P6_3/mcm, 16 atoms in the primitive cell, 21.21 Å³ per atom, 4.25 g/cm³", "Neighbours: Sc1 has 6 Ga at 2.89 Å and 8 Sc (2 at 2.97 and 6 at 3.49 Å). Sc2 has 5 Ga (2 at 2.83, 1 at 2.93 and 2 at 3.24 Å) and 10 Sc (2 at 3.37, 4 at 3.49 and 4 at 3.55 Å). Ga has 9 Sc at 2.83 to 3.24 Å. The shortest Ga–Ga distance is 3.38 Å.", "Formation energy: −0.502 eV per atom, from hcp Sc (space group P6_3/mmc, ferromagnetic in BEEF-vdW, unlike the real metal) and α-Ga (space group Cmce).", "Magnetism: no moments. No lower state came from starting with parallel or opposed spins. The first, coarse run had moments, which died in the relaxation.", "Band gap (BEEF-vdW): none, so it is a metal. The density of states at the Fermi level, averaged over about 0.1 eV, is 1.28 per eV per atom."]}, "run_times": {"this_calculation": ["The learned potential PET-MAD, first guess at the structure, which DFT may not use (16 atoms): 12 s on 4 vCPUs (Intel Xeon).", "VASP, BEEF-vdW single point, 10 runs: from 55 s (16 atoms, 96 k-points, light settings) to 23 min (32 atoms, 48 k-points, spin-polarised, light settings) on 32 vCPUs, summing to 57 min.", "The learned potential PET-OMat, finite-difference Hessian to precondition DFT's relaxation, 2 runs (16 atoms): 10 s each on 4 vCPUs (AMD EPYC).", "VASP, BEEF-vdW relaxation, 2 runs (16 atoms, 80 k-points, spin-polarised, 5 steps): 16 to 38 min each on 32 vCPUs (AMD EPYC).", "VASP, BEEF-vdW single point with band energies (16 atoms, 175 k-points, bands at 64 k-points): 7.4 min on 32 vCPUs (AMD EPYC).", "Together these used 63 vCPU-hours."]}}